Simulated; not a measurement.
{"film": "amorphous LaAlO₃", "guest": "Co", "charge": "0", "method": "Plane-wave PAW DFT in our DFT code, at Γ, in fixed periodic cells with one added atom of the guest. Many starts were proposed by a learned potential, and r²SCAN found every structure here, with a cutoff of 330 eV, coarse grids and a held total spin. Energies are single points at those structures, with a free spin and the program's search for lower electronic states, in r²SCAN, r²SCAN+rVV10 and PBEsol at 570 eV, and in HSE06 and DD-PBE0 at 510 eV. (The cutoffs are smooth, and the program's warnings quote their upper ends, 10% higher.) Another method may prefer another site, spin or path than r²SCAN's. DD-PBE0 is PBE0 with 1/ε∞ of exact exchange, here 0.29. A full shell with a wide gap was tested for a magnetic state only in r²SCAN. There is no spin–orbit coupling, and no thermal or zero-point term. A cell's highest filled and lowest empty Kohn–Sham levels are given where they lie at the guest, shifted for its images, which can put them outside the gap.", "cells": "The film is modelled by 6 periodic cells, with no surface, which were chosen from 8 for a low energy and a wide gap. First the learned potential PET-MAD-S 1.6 quenched them from the melt at a median rate of about 60 K/ps, with springs to keep hot anions from pairing. r²SCAN, in an earlier build of our DFT code, then aged each by keeping whichever of over 100 local disturbances lowered it, and r²SCAN+rVV10 relaxed it to zero stress. This record uses 2 of them.", "check_against_measurements": "This film and charge haven't been checked. In the method's main check, which it missed, singly charged ions' barriers in SiO₂ and As₂Se₃ were about a quarter too low. Six looser comparisons were from 56% too low to 31% too high, and four disputed or doubtful measurements were missed by factors of 2 to 9.", "known_errors": "Cells' barriers scatter by a median 21% of their mean. A missed chain leaves a barrier too high, and a missed site too low. Searched twice as hard from another seed, 11 barriers under 2.8 eV moved by a mean of 7% (37% at worst). Higher ones are usually too high: 11 moved by a mean of 12% (39% at worst), mostly downwards. The RPA, at r²SCAN's structures, differed from 113 full shells' barriers by a mean of 4%, and VASP's r²SCAN from 14 barriers by 1%. In cells four times as large, 9 barriers at charge +1 moved by a mean of 1.4%, and 3 other saddles weren't found again. Real films have rarer and deeper traps, and other defects, than a few small cells do.", "film_alone": {"atoms_in_a_cell": {"Al": 21, "La": 21, "O": 63}, "density_g_per_cm3": 4.99, "r²SCAN_permittivity_at_Γ_as_a_median_of_three_cells": {"static": 16.14, "optical": 3.48}, "gap_at_Γ_eV": {"r²SCAN": 4.15, "r²SCAN+rVV10": 4.06, "PBEsol": 3.61, "HSE06": 5.2, "DD-PBE0": 6.3}}, "definitions": "A cell's barrier is the highest top on the lowest chain of hops found that takes the guest from its lowest site to a site at least 10 Å away, and counts from the lowest site. The search, in r²SCAN, pulled the guest from the low sites in many directions, ran elastic bands between some of them, converged the saddles that mattered, and relaxed to both sides of each. The other methods were run only at the first site and r²SCAN's one or two highest tops, so they can miss their own highest. It's that atom's own barrier, with no field and no other defect. The charge is the whole cell's, and the barrier has no correction for its images. The film's strain energy is that of its atoms as they stand, with the guest taken away, over the untouched film. Its lasting change compares the last site with the first, each emptied and relaxed. Two of the film's atoms count as bonded up to 0.33 Å over their covalent radii's sum, unless both are Si, Ge, B or P and they share two or more N, O or C neighbours. A bond is listed as broken or made only if their distance also changes by over 0.5 Å, and a metal's contacts with metals, Si or Ge aren't listed.", "this_charge's_mean_energy_over_the_stablest_at_mid-gap_eV": {"r²SCAN": 1.86, "HSE06": 2.83}, "mean_barrier_eV": {"r²SCAN": 1.48, "r²SCAN+rVV10": 1.51, "PBEsol": 1.34, "HSE06": 1.6, "DD-PBE0": 1.68}, "methods_spread_percent_of_r²SCAN's": 23, "methods_agree_on_the_cells'_order": false, "rates": {"about": "log₁₀ of the rate a second of such a move, from each method's mean barrier, with an assumed prefactor of 10¹³ a second, no field, and the film and the charge unchanged. An error of 0.2 eV is 1.5 powers of ten at 400 °C.", "100 °C": {"r²SCAN": -7.0, "r²SCAN+rVV10": -7.4, "PBEsol": -5.1, "HSE06": -8.6, "DD-PBE0": -9.7, "r²SCAN's_slowest_and_fastest_cells": [-7.8, -6.1]}, "400 °C": {"r²SCAN": 1.9, "r²SCAN+rVV10": 1.7, "PBEsol": 3.0, "HSE06": 1.0, "DD-PBE0": 0.4, "r²SCAN's_slowest_and_fastest_cells": [1.5, 2.4]}}, "by_cell": {"cell 1": {"search": "350 pulls and 14 bands met 138 sites and 30 converged saddles, in 12,777 force calls, of which the last 3,854 gained little or nothing.", "barrier_eV": {"r²SCAN": 1.41, "r²SCAN+rVV10": 1.44, "PBEsol": 1.14, "HSE06": 1.61, "DD-PBE0": 1.72}, "r²SCAN": {"lowest_site": {"film's_bonds_changed": "none", "neighbours_Å": "O 1.89, O 1.99, O 2.15, La 2.83", "guest's_Bader_charge_e": 0.28, "cell's_moment_μB": 1.0, "guest's_Hirshfeld_moment_μB": 1.41, "highest_filled_level": {"over_the_film's_valence_edge_eV": 2.39, "share_on_the_guest": 0.59}, "film's_strain_energy_eV": 0.68, "atoms_within_3.6_Å_of_the_guest_xyz": "O -1.69 -0.13 -0.82; O 1.15 -0.38 1.58; O 1.58 0.59 -1.33; O 1.16 -2.20 -0.75; Al 1.88 -1.76 0.77; Al 0.30 0.63 2.74; La -0.41 1.01 -2.61; La -2.20 1.78 0.53; La 2.48 1.47 0.49; Al 2.21 -1.03 -1.75; Al -2.75 -1.49 -0.53; O -1.39 1.03 2.69; O 3.25 -1.02 -0.02"}, "highest_top": {"distance_from_the_lowest_site_Å": 3.5, "film's_bonds_changed_since_then": {"broken": {"La–O": 1}}, "neighbours_Å": "O 1.79, O 1.99, O 2.04, Al 2.33, La 2.60, La 2.88, La 2.90", "guest's_Bader_charge_e": 0.26, "cell's_moment_μB": 1.0, "guest's_Hirshfeld_moment_μB": 1.04, "highest_filled_level": {"over_the_film's_valence_edge_eV": 2.83, "share_on_the_guest": 0.79}, "film's_strain_energy_eV": 1.55, "atoms_within_3.6_Å_of_the_guest_xyz": "O 0.71 -0.70 -1.48; O 0.57 0.90 1.68; O -1.72 -0.36 1.03; Al -0.41 -0.49 2.24; La -1.18 0.62 -2.23; La 1.94 2.11 -0.24; La -1.22 -2.59 -0.47; Al 2.38 -1.17 -1.60; O 0.13 2.55 -1.77; O 0.14 -2.16 2.26"}, "hops": [{"top_eV": 1.41, "neighbours_at_the_top_Å": "O 1.79, O 1.99, O 2.04, Al 2.33, La 2.60, La 2.88, La 2.90", "next_site_eV": 1.18, "neighbours_there_Å": "O 1.79, O 1.84, O 2.32, La 2.44, La 2.79", "guest_moves_Å": 3.9, "film's_largest_move_Å": 0.7, "lesser_sites_passed": 3}, {"top_eV": 1.37, "neighbours_at_the_top_Å": "O 1.84, O 1.89, La 2.37, O 2.37, La 2.97", "next_site_eV": 0.6, "neighbours_there_Å": "O 1.82, O 1.89, La 2.54", "guest_moves_Å": 2.1, "film's_largest_move_Å": 0.6, "lesser_sites_passed": 2}, {"top_eV": 1.14, "neighbours_at_the_top_Å": "O 1.80, O 2.03, O 2.30, La 2.41", "next_site_eV": 0.49, "neighbours_there_Å": "O 1.86, O 1.99, O 2.26, La 2.47", "guest_moves_Å": 2.8, "film's_largest_move_Å": 0.6, "lesser_sites_passed": 2}, {"top_eV": 1.33, "neighbours_at_the_top_Å": "O 2.13, O 2.16, O 2.16, La 2.85, La 2.92", "next_site_eV": 0.9, "neighbours_there_Å": "O 2.00, O 2.09, O 2.33, O 2.47, Al 2.54, La 2.97", "guest_moves_Å": 2.9, "film's_largest_move_Å": 1.0, "lesser_sites_passed": 4}, {"top_eV": 1.27, "neighbours_at_the_top_Å": "O 2.09, O 2.11, La 3.03", "next_site_eV": 0.83, "neighbours_there_Å": "O 1.89, O 1.96, Al 2.40, La 3.50, La 3.77", "guest_moves_Å": 3.0, "film's_largest_move_Å": 0.4, "lesser_sites_passed": 1}, {"top_eV": 1.2, "neighbours_at_the_top_Å": "O 2.02, O 2.09, O 2.09, Al 2.40, Al 2.51", "next_site_eV": 1.14, "neighbours_there_Å": "O 2.05, O 2.07, O 2.14, O 2.22, Al 2.36, La 2.80", "guest_moves_Å": 1.1, "film's_largest_move_Å": 0.5}], "film's_bonds_changed_at_the_end": {"broken": {"Al–O": 1, "La–O": 1}, "made": {"Al–O": 1, "La–O": 1}}, "lasting_change_in_the_film_eV": 0.19}}, "cell 2": {"search": "513 pulls and 22 bands met 167 sites and 61 converged saddles, in 17,915 force calls, of which the last 4,106 gained little or nothing.", "barrier_eV": {"r²SCAN": 1.54, "r²SCAN+rVV10": 1.58, "PBEsol": 1.53, "HSE06": 1.59, "DD-PBE0": 1.64}, "r²SCAN": {"lowest_site": {"film's_bonds_changed": {"broken": {"La–O": 1}, "made": {"La–O": 1}}, "neighbours_Å": "O 1.81, O 1.86", "guest's_Bader_charge_e": 0.15, "cell's_moment_μB": 1.0, "guest's_Hirshfeld_moment_μB": 1.15, "highest_filled_level": {"over_the_film's_valence_edge_eV": 2.84, "share_on_the_guest": 0.79}, "film's_strain_energy_eV": 0.61, "atoms_within_3.6_Å_of_the_guest_xyz": "O -1.42 -0.66 -0.91; O 1.68 0.62 0.52; Al 2.31 -0.89 1.21; Al -0.61 -1.29 -2.36; La 2.00 0.99 -1.95; La 0.45 2.89 0.94; O -0.56 1.67 2.61; O 1.22 -1.74 2.33; O -2.86 0.98 0.89; La -2.41 1.64 -1.29; Al -2.03 0.79 2.40; O -0.32 1.67 -2.92; O 2.68 -2.22 0.10; O -0.10 -2.93 -1.88; O 0.88 -0.87 -3.26"}, "highest_top": {"distance_from_the_lowest_site_Å": 4.3, "film's_bonds_changed_since_then": {"broken": {"La–O": 3}, "made": {"La–O": 1}}, "neighbours_Å": "O 1.88, O 1.88, La 2.49, La 2.62", "guest's_Bader_charge_e": 0.3, "cell's_moment_μB": 1.0, "guest's_Hirshfeld_moment_μB": 1.11, "highest_filled_level": {"over_the_film's_valence_edge_eV": 2.51, "share_on_the_guest": 0.7}, "lowest_empty_level": {"over_the_film's_valence_edge_eV": 4.07, "share_on_the_guest": 0.61}, "film's_strain_energy_eV": 1.28, "atoms_within_3.6_Å_of_the_guest_xyz": "O -1.87 -0.17 -0.11; O 1.40 -1.16 0.50; La -0.80 2.23 0.77; La -0.51 -2.55 -0.28; O 1.97 0.65 -1.65; Al -2.07 0.58 -1.74; O 0.65 -1.81 -2.32; O -1.90 2.25 -1.28; La 3.03 0.04 1.09; O 0.98 3.10 -0.71; Al 1.73 -0.56 -2.88; Al 1.58 2.30 -2.13; O 0.81 -0.02 3.43"}, "hops": [{"top_eV": 1.19, "neighbours_at_the_top_Å": "O 1.88, O 2.33, O 2.37, La 2.81, La 2.87, Al 2.89", "next_site_eV": 0.54, "neighbours_there_Å": "O 1.85, O 1.89, O 2.39, La 2.54", "guest_moves_Å": 2.3, "film's_largest_move_Å": 0.8, "lesser_sites_passed": 1}, {"top_eV": 1.42, "neighbours_at_the_top_Å": "O 2.00, O 2.06, O 2.23, Al 2.34, La 2.77", "next_site_eV": 0.88, "neighbours_there_Å": "O 1.80, O 1.88, La 2.38, La 3.02", "guest_moves_Å": 1.7, "film's_largest_move_Å": 1.0, "lesser_sites_passed": 5}, {"top_eV": 1.54, "neighbours_at_the_top_Å": "O 1.88, O 1.88, La 2.49, La 2.62", "next_site_eV": 0.84, "neighbours_there_Å": "O 1.81, O 1.83, La 2.48, La 3.45", "guest_moves_Å": 2.0, "film's_largest_move_Å": 1.9, "lesser_sites_passed": 4}, {"top_eV": 1.22, "neighbours_at_the_top_Å": "O 1.95, O 2.00, O 2.00, Al 2.44, La 2.68, La 2.82", "next_site_eV": 0.31, "neighbours_there_Å": "O 1.89, O 1.99, O 2.22, La 2.71", "guest_moves_Å": 1.2, "film's_largest_move_Å": 1.7, "lesser_sites_passed": 1}, {"top_eV": 1.21, "neighbours_at_the_top_Å": "O 1.78, O 1.97, O 2.51, La 2.56", "next_site_eV": 0.85, "neighbours_there_Å": "O 1.80, O 1.82, La 2.76", "guest_moves_Å": 4.0, "film's_largest_move_Å": 1.3, "lesser_sites_passed": 3}, {"top_eV": 1.33, "neighbours_at_the_top_Å": "O 1.86, O 1.99, O 2.19, La 2.57, La 2.60", "next_site_eV": 1.26, "neighbours_there_Å": "O 1.86, O 1.88, La 2.57, La 2.62, Al 3.05", "guest_moves_Å": 1.6, "film's_largest_move_Å": 0.6, "lesser_sites_passed": 1}], "film's_bonds_changed_at_the_end": {"broken": {"La–O": 4}, "made": {"La–O": 3}}, "lasting_change_in_the_film_eV": 0.0}}}, "run_times": ["further relaxations at one charge, in r²SCAN at the searches' cutoff, in our DFT code, 2 runs (106 atoms): 221 to 229 s each on one H100.", "a stretch of the search for hops, in r²SCAN at the searches' cutoff, in our DFT code, 4 runs (106 atoms): 700 to 4,299 s each on one H100.", "single points in r²SCAN, with the search for lower states, in our DFT code, 7 runs (105 to 106 atoms): 86 to 2,436 s each on 8 vCPUs (AMD EPYC, AMD EPYC 9755, Intel Xeon, Intel Xeon 6975P-C).", "single points in r²SCAN, then r²SCAN+rVV10, then PBEsol, with the search for lower states, in our DFT code, 6 runs (106 atoms): 283 to 922 s each on 8 vCPUs (AMD EPYC 9755, Intel Xeon, Intel Xeon 6975P-C, Intel Xeon Platinum 8259CL).", "single points in HSE06, then DD-PBE0, with the search for lower states, in our DFT code, 6 runs (106 atoms): 32 to 50 s each on one H100.", "relaxations of the film with the guest taken out, in r²SCAN at the searches' cutoff, in our DFT code, 2 runs (105 atoms): 230 to 492 s each on 4 vCPUs (AMD EPYC 9755).", "bands that could complete a lower chain, in r²SCAN at the searches' cutoff, in our DFT code, 2 runs (106 atoms): 127 to 135 s each on one H100."]}